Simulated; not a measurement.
{"formula": "MgCuAuIn", "space_group": "F-43m", "property": "relaxed structure and formation energy", "method": {"name": "r²SCAN", "program": "our DFT code", "known_error": "On alloys and other crystals with few anions or none in our tests, it missed measured formation enthalpies by 0.05 eV per atom and volumes by 1.5% on average. Its competing phases and elements may have used any of our builds. Put on one zero, their energies agreed within 0.13 meV per atom in nine of ten, but about one magnetic run in fifty ended in another state."}, "notes": ["A learned potential took the relaxation's first steps, and DFT finished it. No distortion of lower symmetry was looked for, except any that an order of spins or orbitals brings, so the crystal may be unstable against one.", "The values with spin–orbit coupling rest on a further run, with no atom moved. All the others leave it out. In our tests on six compounds, our DFT code and VASP differed by 0.01 eV per atom on average in the coupling's effect on the formation energy.", "The hull is built from a list of measured and predicted phases of these elements, in the same method. Most of those were relaxed by a learned potential and then loosely by DFT, which in a few left the potential's cell as it was.", "In our tests the cohesive energies of 22 transition metals missed by 0.4 eV per atom on average, and a compound carries its elements' errors in proportion.", "The states at the Fermi level are averaged over about 0.1 eV.", "The formation energy is relative to hcp Mg, fcc Cu, fcc Au and tetragonal In.", "Our list of phases has no other structure of this formula, so none was compared."], "values": {"formation_energy_eV_per_atom": -0.245, "energy_above_hull_meV_per_atom": 103, "cohesive_energy_eV_per_atom": 3.1, "band_gap_eV": 0.0, "states_at_fermi_level_per_eV_per_atom": 0.23, "unenhanced_sommerfeld_coefficient_mJ_per_K2_per_mol_of_atoms": 0.55, "density_g_per_cm3": 9.64, "volume_Å3_per_atom": 17.21, "magnetic_order": "none", "formation_energy_with_spin_orbit_eV_per_atom": -0.255, "band_gap_with_spin_orbit_eV": 0.0, "states_at_fermi_level_with_spin_orbit_per_eV_per_atom": 0.23, "dimensions_of_bonding": 3, "is_polar": false, "nearest_neighbours_Å": {"Cu–In": 2.82, "Mg–Au": 2.82, "Mg–Cu": 2.82}, "neighbours": {"Mg": "4 Cu at 2.82 Å, 4 Au at 2.82 Å and 6 In at 3.25 Å", "Cu": "4 In at 2.82 Å, 4 Mg at 2.82 Å and 6 Au at 3.25 Å", "Au": "4 Mg at 2.82 Å, 4 In at 2.82 Å and 6 Cu at 3.25 Å", "In": "4 Cu at 2.82 Å, 4 Au at 2.82 Å and 6 Mg at 3.25 Å"}, "lowest_mixture_of_other_formulas": [{"formula": "MgAuIn", "space_group": "F-43m", "share_of_atoms": 0.75, "formation_energy_eV_per_atom": -0.464, "structure_is_from": "Alexandria"}, {"formula": "Cu", "share_of_atoms": 0.25}], "energy_above_that_mixture_meV_per_atom": 103}, "structure": {"cell": {"a": 6.505}, "sites": [["Mg", "4a", 0, 0, 0], ["Cu", "4c", 0.25, 0.25, 0.25], ["Au", "4d", 0.75, 0.75, 0.75], ["In", "4b", 0.5, 0.5, 0.5]], "relaxed_in": "r²SCAN", "before_relaxation": {"source": "a calculated one from the Open Quantum Materials Database", "space_group": "F-43m", "cell": {"a": 6.571}, "sites": [["Mg", "4a", 0, 0, 0], ["Cu", "4c", 0.25, 0.25, 0.25], ["Au", "4d", 0.75, 0.75, 0.75], ["In", "4b", 0.5, 0.5, 0.5]]}}, "notes_on_the_results": {"notes": ["No lower state came from starting with parallel spins."]}, "run_times": {"relaxation_and_ground_state": ["The learned potential PET-MAD, first guess at the structure, which DFT may not use (4 atoms): 12 s on 4 vCPUs (AMD EPYC).", "Our DFT code, r²SCAN single point, 4 runs (4 atoms): from 4 s (8×8×8 k-mesh, light settings) to 10 s (8×8×8 k-mesh, spin-polarised, light settings) on 4 vCPUs, summing to 27 s.", "Our DFT code, r²SCAN relaxation, 2 runs (4 atoms, 4 steps): 12 s (8×8×8 k-mesh) and 12 s (15×15×15 k-mesh) on 4 vCPUs.", "Our DFT code, r²SCAN single point with band energies (4 atoms, 9×9×9 k-mesh, bands at 108 k-points): 13 s on 4 vCPUs (Intel Xeon).", "Our DFT code, r²SCAN single point with density of states (4 atoms, 2,000 k-points): 30 s on 4 vCPUs (Intel Xeon).", "Our DFT code, r²SCAN+SOC single point with density of states (4 atoms, 2,000 k-points): 15 s on 16 vCPUs (Intel Xeon).", "Together these used 11 vCPU-minutes."]}}